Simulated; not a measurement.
{"formula": "Nb5Ge3", "space_group": "I4/mcm", "property": "a calculation that gave no result", "of": {"calculation": "a search for hops corrected by DFT", "settings": {"ion": "Nb", "by": "interstitial", "directions": 1}}, "method": {"name": "a search for hops corrected by DFT, for the crystal as relaxed in r²SCAN", "program": "UPET 0.3.1, and the DFT code"}, "caution": "The crystal's structure or ground state is in some doubt; see the notes after the results.", "structure": {"cell": {"a": 10.188, "c": 5.138}, "sites": [["Nb", "4b", 0, 0.5, 0.25], ["Nb", "16k", 0.0758, 0.2222, 0], ["Ge", "4a", 0, 0, 0.25], ["Ge", "8h", 0.1654, 0.6654, 0]], "relaxed_in": "r²SCAN", "starting_structure": "a calculated one from the Materials Project"}, "ground_state": {"method": "r²SCAN", "program": "dft", "energy_above_hull_meV_per_atom": 13, "magnetic_order": "none"}, "notes_on_the_results": {"notes": ["No barrier is given for interstitial Nb, since one candidate hop's saddle wasn't reached or wasn't sought, and the learned potential's rough energy halfway along it, 0.44 eV in this supercell, leaves open that this hop gives a lower path, once 0.21 eV is allowed for that energy's error. The search ran in the learned potential PET-MAD, in a supercell of 48 atoms that repeats every 10.2 Å, with the crystal's lattice held. The interstitial is neutral, since the crystal is a metal. As the potential relaxes it in this supercell, without DFT, the interstitial can rest in several forms. Form A is at (0.25, 0.25, 0.25), with 2 Ge at 2.40 Å and 4 Nb at 2.50 Å. Form B, which is 0.80 eV higher, is at (0.34, 0.16, 0.23), with 1 Ge at 2.31 Å and 3 Nb at 2.37 to 2.60 Å (1 atom of Ge has moved 1.1 Å). In r²SCAN, form A is the lowest, and form B is 0.69 eV higher. Energies are counted from the interstitial's lowest form, and the potential's values, in the same supercell, are in brackets. Those values, all of the potential's other figures below and the lengths of the hops come from structures that the potential relaxed and DFT didn't. The interstitial's hops calculated in r²SCAN are one from form A to form B, of 1.27 Å, with its saddle at 0.81 eV (0.91); one from form A to form B, in which 2 atoms move together, by 2.91 and 2.20 Å, at 1.00 eV (0.96); one from form A to form B, in which 2 atoms move together, by 2.21 and 1.97 Å, at 1.01 eV (0.94); one from form A to form A, in which 2 atoms move together, by 3.56 and 2.21 Å, at 1.02 eV (0.96). The potential's own energies, on structures that it relaxed and DFT didn't, give 0.94 eV in this supercell. Taken as they stand, DFT's give a path in all three directions at 1.00 eV. That figure is at best an upper limit, and doesn't count as a value. The potential's own figures are also in doubt, since the top of a hop that may decide the barrier changes from 0.96 to 1.26 eV between supercells of 48 and 288 atoms. Within one search, any second potential only recalculates the energies, with no atom moved, and its figures aren't given here.", "The remaining notes are on the crystal's structure and ground state.", "The crystal lies 13 meV per atom above another structure of this formula, one from Alexandria in space group I4/mcm too but with its atoms arranged differently."]}, "run_times": {"this_calculation": ["The learned potential PET-MAD, relaxations and nudged elastic bands for an interstitial's hops, then single points of the smaller cell in PET-OMat (49 atoms, at least 18 paths, minima and saddles relaxed again with 289 atoms): 4.0 h on 16 vCPUs (AMD EPYC).", "The learned potential PET-MAD, finite-difference Hessian to precondition DFT's steps, 6 runs (49 atoms): 29 to 42 s each on 4 vCPUs (AMD EPYC), summing to 3.7 min.", "r²SCAN single point, 21 runs (49 atoms, 75 k-points): 41 s to 1.8 min each on 16 vCPUs (AMD EPYC), summing to 30 min.", "Together these used 72 vCPU-hours."]}}